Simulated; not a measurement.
{"formula": "Sr2Cu3O2Se2", "space_group": "I4/mmm", "property": "a calculation that gave no result", "of": {"calculation": "magnetocrystalline anisotropy", "settings": {"functional": "r2SCAN", "self-consistent": false}}, "method": {"name": "magnetocrystalline anisotropy, for the crystal as relaxed in r²SCAN", "program": "dft"}, "caution": "The crystal's structure or ground state is in some doubt; see the notes after the results.", "structure": {"cell": {"a": 3.968, "c": 19.05}, "sites": [["Sr", "4e", 0, 0, 0.4133], ["Cu", "2a", 0, 0, 0], ["Cu", "4d", 0, 0.5, 0.25], ["O", "4c", 0, 0.5, 0], ["Se", "4e", 0, 0, 0.1706]], "relaxed_in": "r²SCAN", "starting_structure": "a calculated one from the Alexandria database"}, "ground_state": {"method": "r²SCAN", "program": "dft", "energy_above_hull_meV_per_atom": 0, "magnetic_order": "antiferromagnetic"}, "notes_on_the_results": {"notes": ["The anisotropy is not settled, since the spins' response to spin–orbit coupling could not be solved.", "The remaining notes are on the crystal's structure and ground state.", "Only some starts reach its moments, and DFT often gives such a metal moments that the real one lacks, so this one's may not be real."]}, "run_times": {"this_calculation": ["r²SCAN single point with force-theorem magnetic anisotropy, stopped by an error (18 atoms, 189 k-points, spin-polarised): 1.7 min on 16 vCPUs (AMD EPYC)."]}}